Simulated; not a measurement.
{"material": "amorphous Ge₀.₆Mg₀.₄O₁.₆ on 4H-SiC", "family": "amorphous insulators on GaN and silicon carbide", "design": {"channel": "4H-SiC", "host": "Ge", "guest": "Mg", "share": 0.4, "nitrogen": 0}, "what": "one cell of amorphous Ge₀.₆Mg₀.₄O₁.₆", "formula": "Mg18Ge27O72", "method": "Quenched from the melt with the learned potential PET-MAD, which also gave the vibrations, and relaxed with its cell in r²SCAN (our DFT code). The gap with vibrations is from one snapshot, so its difference from the gap at rest is noisy. A gap is at Γ. It passes over one filled level for every 20 anions, and up to as many empty ones that are spread over fewer than ten atoms. The optical permittivity is from r²SCAN in VASP.", "check_against_measurements": {"summary": "Barriers for holes were compared with 18 photoemission values from three groups, mostly of simple oxides on GaN. A change of insulator within one group's values was 0.63 eV off, against 1.03 eV for predicting no change, but among the metal oxides alone it was hardly better than predicting no change. Barriers for electrons failed the same check (1.6 eV off, no better than no change), and oxynitrides, the interface's own dipole and the other properties are unchecked.", "properties": {"barrier for holes": {"bar": "missed, with an error in a change of 0.63 eV, where 0.5 was allowed and predicting no change gives 1.03", "least_change_taken_as_resolved": "0.65 eV"}}, "failed": {"barrier for electrons": "an error in a change of 1.63 eV, against a bar of 0.50 and 1.60 for predicting no change"}}, "known_limit": "Against 12 measured cases on GaN and SiC, ten of this method's conduction edges were within about 0.8 eV, as often high as low. MgO's was about 3 eV too low, and that of an oxide of Al and Ti 1.5 eV too high. So a change in the barrier for electrons between insulators was no better than predicting none.", "caveats": ["By our own rule, a cell is partly crystallised if its cations' strongest Bragg peak is over half a perfect crystal's. Glassy ones have 0.15 to 0.4 of it, and some lie between.", "The hybrid's gaps of these glasses can miss those of real films by about 2 eV either way. Silica's is 9.9 eV against a measured 8.9 (Afanas'ev and Stesmans, 2000), and MgO's barriers on GaN are 2.3 eV for holes and 0.1 for electrons, against a measured 1.2 and 2.8 (Supardan and colleagues, 2019)."], "quench_ps": 15.0, "partly_crystallised": false, "density_g_cm3": 3.756, "optical_permittivity_zz": 2.79, "gap_ev": {"r2scan": 3.353, "hse06": 4.519, "dielectric_dependent_pbe0": 6.388, "dielectric_dependent_pbe0_with_vibrations": 6.2}, "cations": {"Ge": {"anions_around": 4.259, "median_bond_angstrom": 1.766}, "Mg": {"anions_around": 4.667, "median_bond_angstrom": 2.03}}, "largest_force_left_ev_angstrom": 0.029, "structure_from_learned_potential": {"lattice_angstrom": [[11.621, 0.0, 0.0], [0.0, 11.621, 0.0], [0.0, 0.0, 11.621]], "sites_fractional": [["O", 0.5821, 0.215, 0.7607], ["Ge", 0.8082, 0.8851, 0.3691], ["O", 0.5503, 0.5772, 0.0182], ["O", 0.8583, 0.5075, 0.3192], ["Ge", 0.2028, 0.8097, 0.031], ["O", 0.2191, 0.4114, 0.7583], ["Ge", 0.4433, 0.9036, 0.9919], ["O", 0.0217, 0.6686, 0.9249], ["O", 0.6472, 0.2798, 0.317], ["Ge", 0.455, 0.299, 0.7333], ["O", 0.4738, 0.3758, 0.6052], ["O", 0.4168, 0.5694, 0.706], ["O", 0.2313, 0.8394, 0.5332], ["O", 0.033, 0.6474, 0.4398], ["O", 0.3161, 0.2091, 0.1804], ["O", 0.2637, 0.2283, 0.9187], ["O", 0.7749, 0.2172, 0.9189], ["O", 0.8909, 0.8629, 0.911], ["Ge", 0.8802, 0.6178, 0.4117], ["Ge", 0.0355, 0.148, 0.6792], ["O", 0.3545, 0.1916, 0.7008], ["O", 0.9736, 0.5529, 0.7335], ["O", 0.7441, 0.9991, 0.4798], ["O", 0.0652, 0.4133, 0.5035], ["O", 0.5975, 0.1663, 0.5071], ["Ge", 0.7749, 0.4165, 0.5325], ["Mg", 0.8417, 0.5265, 0.156], ["O", 0.4243, 0.9437, 0.473], ["Ge", 0.0468, 0.9182, 0.2335], ["Ge", 0.2827, 0.102, 0.8023], ["O", 0.2272, 0.5802, 0.558], ["Mg", 0.3551, 0.1391, 0.0388], ["O", 0.0598, 0.1716, 0.5319], ["Ge", 0.5339, 0.5229, 0.5864], ["Mg", 0.2908, 0.8163, 0.7829], ["O", 0.6766, 0.7323, 0.8739], ["O", 0.9015, 0.8806, 0.2448], ["Ge", 0.2721, 0.5388, 0.6984], ["O", 0.0716, 0.8353, 0.1066], ["Mg", 0.3832, 0.6019, 0.3212], ["O", 0.9731, 0.2662, 0.7414], ["O", 0.1229, 0.8614, 0.3477], ["O", 0.0755, 0.0572, 0.1865], ["Mg", 0.0657, 0.8119, 0.518], ["O", 0.6668, 0.9756, 0.8822], ["Mg", 0.7502, 0.1717, 0.4028], ["O", 0.7901, 0.7347, 0.397], ["Ge", 0.6188, 0.118, 0.6474], ["O", 0.7656, 0.3926, 0.6802], ["Ge", 0.659, 0.2738, 0.1709], ["Ge", 0.4188, 0.9314, 0.621], ["O", 0.3331, 0.4348, 0.0438], ["O", 0.4242, 0.7854, 0.6573], ["O", 0.8396, 0.5535, 0.5446], ["O", 0.7673, 0.1089, 0.6706], ["Mg", 0.3509, 0.7106, 0.5242], ["Ge", 0.2791, 0.3786, 0.9105], ["O", 0.8974, 0.4208, 0.9255], ["O", 0.8773, 0.1305, 0.308], ["O", 0.208, 0.6536, 0.776], ["O", 0.5657, 0.827, 0.075], ["O", 0.7741, 0.3682, 0.1233], ["Ge", 0.0081, 0.2862, 0.4468], ["Mg", 0.3077, 0.3646, 0.2594], ["O", 0.3325, 0.0236, 0.9188], ["O", 0.1349, 0.4457, 0.9508], ["O", 0.0355, 0.7939, 0.6948], ["Mg", 0.6039, 0.9915, 0.1713], ["O", 0.5019, 0.0377, 0.0392], ["O", 0.9204, 0.8969, 0.4905], ["Ge", 0.8567, 0.3052, 0.0072], ["Ge", 0.0524, 0.6716, 0.7754], ["Ge", 0.7561, 0.8685, 0.8432], ["O", 0.4308, 0.8028, 0.8814], ["O", 0.5006, 0.0697, 0.2847], ["O", 0.9955, 0.5871, 0.1266], ["O", 0.6297, 0.5964, 0.6777], ["O", 0.6765, 0.9161, 0.3006], ["O", 0.7712, 0.6714, 0.0868], ["Ge", 0.0997, 0.575, 0.0236], ["Mg", 0.6466, 0.1162, 0.9592], ["Ge", 0.1363, 0.5312, 0.4429], ["Mg", 0.5276, 0.3084, 0.4391], ["O", 0.1318, 0.0891, 0.7802], ["O", 0.7777, 0.8582, 0.6916], ["O", 0.0599, 0.2768, 0.3063], ["Mg", 0.7964, 0.5591, 0.7146], ["O", 0.5479, 0.3256, 0.0772], ["O", 0.6889, 0.1367, 0.1228], ["O", 0.375, 0.264, 0.3856], ["O", 0.6353, 0.4417, 0.4835], ["O", 0.4281, 0.3815, 0.8537], ["O", 0.4455, 0.479, 0.2307], ["O", 0.2238, 0.6592, 0.0489], ["Ge", 0.4774, 0.4613, 0.0856], ["Ge", 0.8352, 0.9686, 0.6037], ["Ge", 0.9843, 0.1735, 0.2174], ["Mg", 0.5746, 0.9943, 0.4153], ["O", 0.5534, 0.9855, 0.6637], ["O", 0.2306, 0.5061, 0.3316], ["O", 0.3042, 0.9743, 0.7063], ["O", 0.3427, 0.7585, 0.3538], ["O", 0.3242, 0.8757, 0.0899], ["O", 0.458, 0.5886, 0.4756], ["O", 0.9588, 0.0162, 0.686], ["Ge", 0.2768, 0.8888, 0.3947], ["Ge", 0.3682, 0.1361, 0.3033], ["O", 0.8539, 0.2982, 0.4738], ["O", 0.9693, 0.2361, 0.0813], ["Ge", 0.6386, 0.7031, 0.0252], ["Mg", 0.0249, 0.4101, 0.8152], ["Mg", 0.922, 0.7529, 0.0466], ["Mg", 0.8042, 0.2544, 0.7613], ["Mg", 0.0295, 0.9204, 0.8151], ["Mg", 0.526, 0.7021, 0.7712], ["O", 0.1668, 0.8538, 0.8924], ["O", 0.2657, 0.0295, 0.3381]]}, "structure_after_r2scan": {"lattice_angstrom": [[11.512, 0.047, 0.04], [0.047, 11.462, 0.078], [0.04, 0.078, 11.897]], "sites_fractional": [["O", 0.5908, 0.2224, 0.7491], ["Ge", 0.8084, 0.8891, 0.3727], ["O", 0.5537, 0.5743, 0.0116], ["O", 0.8588, 0.5165, 0.3149], ["Ge", 0.2041, 0.8085, 0.0295], ["O", 0.2213, 0.4072, 0.7549], ["Ge", 0.4449, 0.9046, 0.9872], ["O", 0.0231, 0.6662, 0.9223], ["O", 0.6446, 0.2789, 0.3167], ["Ge", 0.4569, 0.3005, 0.7302], ["O", 0.468, 0.3763, 0.602], ["O", 0.4165, 0.5704, 0.6992], ["O", 0.2321, 0.8433, 0.5316], ["O", 0.0319, 0.6507, 0.4403], ["O", 0.313, 0.2126, 0.1782], ["O", 0.2665, 0.2273, 0.917], ["O", 0.7723, 0.2201, 0.923], ["O", 0.8925, 0.8632, 0.9085], ["Ge", 0.8783, 0.6207, 0.4113], ["Ge", 0.0329, 0.1492, 0.683], ["O", 0.3592, 0.1885, 0.7044], ["O", 0.9718, 0.5531, 0.7348], ["O", 0.7366, 0.9898, 0.4847], ["O", 0.0664, 0.413, 0.5009], ["O", 0.5944, 0.1649, 0.5048], ["Ge", 0.7767, 0.4132, 0.5385], ["Mg", 0.8444, 0.5265, 0.1549], ["O", 0.4214, 0.9547, 0.4787], ["Ge", 0.0483, 0.9091, 0.2347], ["Ge", 0.2822, 0.102, 0.8049], ["O", 0.225, 0.5824, 0.5576], ["Mg", 0.3537, 0.1393, 0.0396], ["O", 0.0642, 0.1723, 0.5395], ["Ge", 0.5335, 0.5235, 0.5846], ["Mg", 0.2922, 0.8126, 0.7855], ["O", 0.679, 0.7306, 0.8706], ["O", 0.9038, 0.8689, 0.2529], ["Ge", 0.2711, 0.5365, 0.6936], ["O", 0.0721, 0.8325, 0.1062], ["Mg", 0.3875, 0.6072, 0.3219], ["O", 0.9643, 0.2661, 0.743], ["O", 0.1285, 0.8545, 0.3453], ["O", 0.0725, 0.0518, 0.1903], ["Mg", 0.0668, 0.8127, 0.521], ["O", 0.6692, 0.9793, 0.8776], ["Mg", 0.7467, 0.1709, 0.4057], ["O", 0.7869, 0.7404, 0.4144], ["Ge", 0.6167, 0.1166, 0.6426], ["O", 0.7675, 0.3954, 0.6831], ["Ge", 0.6573, 0.2718, 0.1739], ["Ge", 0.4121, 0.9363, 0.6226], ["O", 0.3353, 0.4341, 0.0364], ["O", 0.422, 0.7875, 0.6574], ["O", 0.8443, 0.55, 0.5413], ["O", 0.7672, 0.1075, 0.6633], ["Mg", 0.3542, 0.7134, 0.5246], ["Ge", 0.2826, 0.3793, 0.9057], ["O", 0.9029, 0.4219, 0.9368], ["O", 0.8719, 0.1169, 0.3145], ["O", 0.2094, 0.6503, 0.7749], ["O", 0.568, 0.8258, 0.0694], ["O", 0.7717, 0.3686, 0.1259], ["Ge", 0.0099, 0.2835, 0.4506], ["Mg", 0.3067, 0.3713, 0.2553], ["O", 0.3379, 0.0231, 0.9182], ["O", 0.1378, 0.4436, 0.9442], ["O", 0.0391, 0.7957, 0.6966], ["Mg", 0.5998, 0.989, 0.1737], ["O", 0.5037, 0.0382, 0.0398], ["O", 0.9255, 0.9057, 0.4912], ["Ge", 0.8551, 0.3041, 0.0123], ["Ge", 0.053, 0.6708, 0.7761], ["Ge", 0.7582, 0.8688, 0.8405], ["O", 0.4345, 0.8019, 0.8799], ["O", 0.4953, 0.0678, 0.2831], ["O", 0.9996, 0.5844, 0.1225], ["O", 0.63, 0.6003, 0.6705], ["O", 0.6777, 0.9197, 0.301], ["O", 0.7731, 0.6711, 0.0819], ["Ge", 0.1018, 0.571, 0.019], ["Mg", 0.6509, 0.1115, 0.9681], ["Ge", 0.137, 0.534, 0.4433], ["Mg", 0.5248, 0.3104, 0.4382], ["O", 0.1286, 0.0942, 0.7867], ["O", 0.7797, 0.8541, 0.6927], ["O", 0.0532, 0.27, 0.311], ["Mg", 0.7971, 0.5666, 0.7061], ["O", 0.5453, 0.3233, 0.0821], ["O", 0.6913, 0.1335, 0.1271], ["O", 0.3738, 0.2696, 0.3791], ["O", 0.6374, 0.4381, 0.4874], ["O", 0.4322, 0.382, 0.8492], ["O", 0.4419, 0.4868, 0.2231], ["O", 0.2267, 0.6558, 0.0427], ["Ge", 0.477, 0.4627, 0.083], ["Ge", 0.8361, 0.9667, 0.6037], ["Ge", 0.9777, 0.1663, 0.2245], ["Mg", 0.5708, 0.9934, 0.4126], ["O", 0.545, 0.989, 0.673], ["O", 0.2326, 0.512, 0.3339], ["O", 0.2965, 0.9738, 0.7103], ["O", 0.3547, 0.7674, 0.3572], ["O", 0.3265, 0.8738, 0.0859], ["O", 0.4597, 0.5887, 0.4732], ["O", 0.9586, 0.0148, 0.6883], ["Ge", 0.2773, 0.8936, 0.3957], ["Ge", 0.3639, 0.1404, 0.3006], ["O", 0.8539, 0.2943, 0.4761], ["O", 0.9622, 0.2287, 0.0903], ["Ge", 0.6408, 0.7014, 0.0188], ["Mg", 0.0194, 0.4076, 0.8179], ["Mg", 0.9246, 0.7505, 0.0414], ["Mg", 0.7917, 0.251, 0.7644], ["Mg", 0.0322, 0.9226, 0.8159], ["Mg", 0.5286, 0.7044, 0.767], ["O", 0.1686, 0.8539, 0.894], ["O", 0.2599, 0.0363, 0.3416]]}, "run_times": ["r²SCAN and HSE06 on the channel's crystal in our DFT code (8 atoms): 8 s on 16 vCPUs (Intel Xeon).", "melt, quench and vibrations of the glass with PET-MAD, 6 runs (117 atoms): 1,031 to 1,097 s each on 4 vCPUs (Intel Xeon).", "r²SCAN relaxation of the glass in our DFT code, 6 runs (117 atoms): 153 to 381 s each on 16 vCPUs (AMD EPYC, Intel Xeon).", "levels of the glass in our DFT code, once with HSE06 and twice with dielectric-dependent PBE0, 6 runs (117 atoms): 289 to 491 s each on 16 vCPUs (AMD EPYC).", "melt and quench of the insulator on the channel with PET-MAD, 10 runs (292 atoms): 1,388 to 2,058 s each on 16 vCPUs (AMD EPYC).", "r²SCAN relaxation of the stack in our DFT code, 10 runs (388 atoms): 175 to 1,020 s each on 16 vCPUs (AMD EPYC, Intel Xeon)."]}